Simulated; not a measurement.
{"formula": "SrMg3In", "space_group": "P2_1/m", "property": "Bader charges", "method": {"name": "r²SCAN, with Bader's analysis of the density", "program": "our DFT code", "known_error": "In our tests on over 100 crystals, our DFT code's and VASP's mean charges of an element differed by 0.01 e in the median, and by about 0.3 e at most, in perchlorates, where our DFT code's match a calculation with all the electrons."}, "notes": ["Sites are numbered by element in the order of the structure's list, and are given only where an element's atoms differ by 0.05 e or more.", "A Bader charge is not an oxidation state: in a salt it's usually smaller, and in an alloy it also counts how the atoms share the space.", "Our own script averages the atoms' charges, and gives any maximum of the density on a bond between two like atoms of a non-metal or metalloid to those atoms.", "Electrons between the atoms, as in an electride, count as an atom's unless the density has a maximum there."], "structure": {"cell": {"a": 7.782, "b": 4.713, "c": 8.125, "beta": 106.49}, "sites": [["Sr", "2e", 0.1944, 0.25, 0.1778], ["Mg", "2e", 0.0831, 0.25, 0.6369], ["Mg", "2e", 0.6642, 0.25, 0.477], ["Mg", "2e", 0.6731, 0.25, 0.1108], ["In", "2e", 0.4742, 0.25, 0.7443]], "relaxed_in": "r²SCAN", "starting_structure": "a calculated one from the Alexandria database"}, "values": {"mean_charges_e": {"Sr": 1.25, "Mg": 0.64, "In": -3.17}, "charges_of_unlike_sites_e": {"Mg1": 0.05, "Mg2": 1.08, "Mg3": 0.78}, "mean_basin_volumes_Å3": {"Sr": 24.6, "Mg": 20.1, "In": 58.0}}, "ground_state": {"method": "r²SCAN", "program": "our DFT code", "energy_above_hull_meV_per_atom": 61, "magnetic_order": "none"}, "run_times": {"this_property": ["Our DFT code, r²SCAN single point with Bader charges (10 atoms, 320 k-points): 15 s on 16 vCPUs (AMD EPYC)."]}}